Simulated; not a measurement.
{"material": "amorphous Al₈₀P₂₀ oxide", "family": "silicate glasses and oxynitrides", "design": {"base": "Al", "second": "P", "second_percent": 20, "third": null, "third_percent": 0, "fourth": null, "fourth_percent": 0, "nitrogen": 0}, "nominal_atomic_percent": {"Al": 29.63, "O": 62.96, "P": 7.41}, "method": "One cell of this glass, which learned potentials quenched from the melt and DFT then relaxed. One cell's values scatter about the glass's. Springs kept the hot anions from pairing. So fast a quench leaves more disorder than a real glass has, and the composition may really crystallise or unmix. VASP then calculated the cells in r²SCAN+rVV10 at one k-point, without spin. A cell counts as relaxed if no force is over 0.15 eV/Å. A learned potential proposes how the ions follow a strain or a field, and directions in which it slides are pinned. That can leave one cell's modulus a fifth too high. The moduli are Voigt's averages, an upper bound. Neighbours are counted within 1.32 times the cation's usual distance to its three nearest anions, and their means are over the cations. The mean bond length averages each kind of bond's median. The formation energy is from the elements' crystals and molecules, whose runs had their own cutoff and k-meshes, with no correction. The electrons' responses are plain r²SCAN's. The spectrum is of independent electrons on a finer mesh, with the empty bands raised by HSE06's shift. Tauc's line is fitted where α is 30,000 to 200,000 per cm, and no gap is given where it ends well below the cells' lowest transitions. The index is at 633 nm, from ε∞ in a finite field, with that spectrum's dispersion.", "check_against_measurements": {"summary": "Against measurements on dense films and bulk glasses of oxides and oxynitrides, this method's mean error, and its root-mean-square error in a change, were: density 1% low and 5% (45 cases); Young's modulus 18% low and 21% (29 cases); index 1% high and 3% (34 cases); dielectric constant κ 3% low and 37% (76 cases); Tauc gap 13% low and 23% (31 cases, and 1 with no value). Over amorphous materials of all sorts, they were 1% high and 2% for 50 bond lengths, and 1% high and 13% for 53 coordination numbers. No formation energy or thermal conductivity was compared.", "properties": {"density": {"bar": "met", "least_change_taken_as_resolved": "12%"}, "Young's modulus": {"bar": "missed, with an error in a change of 21% (23% among films), against a bar of 11% and 64% for predicting no change", "least_change_taken_as_resolved": "26%"}, "refractive index": {"bar": "missed, with an error in a change of 4.1% among films, against a bar of 3.5% and 19% for predicting no change", "least_change_taken_as_resolved": "7%"}, "dielectric constant κ": {"bar": "missed, with an error in a change of 37% (45% among films), against a bar of 15% and 90% for predicting no change", "least_change_taken_as_resolved": "45%"}, "Tauc gap": {"bar": "missed, with an error in a change of 23%, against a bar of 9% and 39% for predicting no change", "least_change_taken_as_resolved": "26%"}, "mean bond length": {"bar": "missed, with an error in a change of 2.7% among films, against a bar of 2% and 22% for predicting no change", "least_change_taken_as_resolved": "4%"}, "mean coordination number": {"bar": "missed, with an error in a change of 13% (15% among films), against a bar of 10% and 69% for predicting no change", "least_change_taken_as_resolved": "17%"}}}, "atoms_in_the_cell": {"Al": 29, "O": 61, "P": 7}, "density_g_per_cm3": 3.012, "youngs_modulus_gpa": 131.389, "mean_coordination": 4.5, "mean_bond_length_angstrom": 1.754, "formation_energy_ev_per_atom": -3.066, "static_dielectric_constant": 7.256, "refractive_index": 1.623, "tauc_gap_ev": 6.306, "bulk_modulus_gpa": 111.71, "shear_modulus_gpa": 50.38, "electronic_dielectric_constant": 2.6, "hse06_gap_between_levels_at_gamma_ev": 6.141, "failures": [], "structure_from_the_learned_potential": {"cubic_cell_side_angstrom": 10.273, "positions_angstrom": {"Al": [[7.866, 6.201, 3.164], [0.409, 7.135, 6.086], [5.226, 6.587, 7.739], [3.894, 8.332, 9.944], [8.846, 6.082, 8.527], [2.351, 4.252, 1.899], [0.872, 4.844, 9.946], [7.681, 7.625, 6.127], [8.563, 1.289, 2.443], [3.172, 7.057, 5.169], [7.195, 9.057, 2.63], [9.072, 6.867, 0.855], [5.796, 1.624, 1.704], [2.623, 3.349, 8.017], [5.042, 4.137, 3.218], [2.102, 4.304, 5.056], [0.743, 1.916, 1.19], [9.864, 3.378, 7.342], [0.601, 2.027, 4.591], [3.305, 2.131, 0.106], [4.742, 4.575, 6.056], [4.086, 5.156, 0.053], [5.953, 0.601, 9.198], [8.501, 1.379, 9.405], [7.012, 8.523, 9.058], [6.932, 3.53, 7.687], [3.644, 1.276, 3.844], [10.02, 4.278, 2.711], [0.826, 0.704, 8.542]], "O": [[8.618, 4.296, 4.004], [8.186, 9.323, 5.838], [7.658, 10.141, 9.162], [4.434, 6.438, 6.19], [8.706, 9.834, 3.422], [7.979, 3.036, 6.151], [5.349, 2.82, 6.718], [8.245, 4.921, 0.587], [3.245, 1.756, 7.485], [3.594, 10.037, 2.919], [2.491, 2.461, 1.627], [7.619, 2.03, 3.86], [3.867, 4.607, 4.435], [5.49, 9.148, 9.64], [3.05, 4.238, 6.632], [10.129, 6.18, 9.712], [3.634, 3.606, 9.432], [5.686, 8.864, 3.476], [10.046, 0.614, 5.186], [6.527, 5.122, 2.404], [5.869, 4.812, 10.213], [4.318, 6.649, 9.278], [6.245, 4.012, 4.668], [4.43, 0.9, 5.369], [9.115, 6.777, 6.877], [10.08, 2.269, 2.971], [9.21, 1.566, 0.743], [4.474, 8.178, 1.406], [3.347, 8.925, 8.278], [1.258, 7.749, 7.5], [9.724, 1.76, 8.153], [6.996, 2.234, 8.924], [7.402, 6.865, 4.651], [5.961, 4.999, 7.424], [0.982, 0.16, 1.583], [1.642, 6.12, 5.355], [10.162, 8.24, 1.218], [3.544, 7.547, 3.555], [9.48, 5.941, 2.434], [0.484, 3.365, 5.786], [2.315, 5.387, 0.467], [7.684, 7.558, 1.946], [10.249, 8.381, 4.868], [0.437, 3.787, 1.052], [4.103, 4.578, 1.798], [1.754, 1.668, 9.665], [2.295, 2.176, 4.437], [4.851, 1.301, 0.239], [0.987, 3.982, 8.386], [7.03, 0.387, 1.846], [5.381, 0.497, 7.561], [8.563, 4.379, 8.09], [6.883, 2.968, 1.352], [2.224, 8.664, 0.315], [1.393, 4.444, 3.367], [4.867, 2.289, 3.015], [6.553, 7.754, 7.488], [2.837, 8.661, 5.833], [0.189, 9.735, 9.569], [7.979, 7.213, 9.594], [1.473, 10.196, 7.158]], "P": [[9.326, 9.598, 4.864], [7.626, 3.313, 4.677], [2.264, 8.883, 7.232], [6.888, 4.468, 0.988], [0.85, 9.235, 0.621], [4.57, 1.472, 6.753], [4.296, 8.656, 2.828]]}}, "structure_relaxed_by_dft": {"cubic_cell_side_angstrom": 10.289, "positions_angstrom": {"Al": [[7.879, 6.207, 3.164], [0.405, 7.145, 6.093], [5.239, 6.595, 7.751], [3.892, 8.345, 9.964], [8.858, 6.093, 8.54], [2.351, 4.257, 1.9], [0.865, 4.835, 9.961], [7.691, 7.636, 6.138], [8.582, 1.285, 2.453], [3.182, 7.081, 5.184], [7.212, 9.069, 2.63], [9.084, 6.873, 0.852], [5.808, 1.627, 1.705], [2.633, 3.362, 8.017], [5.054, 4.146, 3.217], [2.111, 4.32, 5.058], [0.744, 1.913, 1.196], [9.879, 3.375, 7.352], [0.61, 2.029, 4.602], [3.305, 2.126, 0.109], [4.752, 4.586, 6.057], [4.085, 5.162, 0.05], [5.954, 0.606, 9.211], [8.505, 1.389, 9.425], [7.017, 8.54, 9.08], [6.945, 3.533, 7.686], [3.658, 1.285, 3.841], [10.033, 4.279, 2.721], [0.82, 0.698, 8.569]], "O": [[8.635, 4.302, 4.011], [8.205, 9.334, 5.845], [7.66, 10.162, 9.197], [4.444, 6.452, 6.202], [8.719, 9.843, 3.431], [7.989, 3.045, 6.151], [5.355, 2.831, 6.723], [8.241, 4.927, 0.563], [3.243, 1.771, 7.476], [3.624, 10.057, 2.918], [2.493, 2.463, 1.633], [7.636, 2.041, 3.855], [3.879, 4.617, 4.438], [5.486, 9.162, 9.645], [3.058, 4.254, 6.636], [10.14, 6.173, 9.727], [3.638, 3.599, 9.444], [5.704, 8.868, 3.474], [10.063, 0.613, 5.183], [6.54, 5.123, 2.401], [5.864, 4.828, 10.231], [4.318, 6.657, 9.287], [6.259, 4.019, 4.668], [4.442, 0.918, 5.371], [9.128, 6.796, 6.892], [10.101, 2.268, 2.98], [9.219, 1.575, 0.748], [4.478, 8.186, 1.41], [3.325, 8.945, 8.312], [1.255, 7.757, 7.508], [9.734, 1.76, 8.173], [7.005, 2.24, 8.922], [7.427, 6.875, 4.657], [5.973, 5.006, 7.431], [0.964, 0.154, 1.598], [1.651, 6.14, 5.362], [10.194, 8.23, 1.221], [3.554, 7.577, 3.572], [9.483, 5.932, 2.42], [0.49, 3.364, 5.798], [2.316, 5.379, 0.455], [7.699, 7.568, 1.946], [10.272, 8.399, 4.877], [0.442, 3.787, 1.062], [4.105, 4.588, 1.803], [1.749, 1.649, 9.703], [2.304, 2.176, 4.438], [4.861, 1.307, 0.238], [0.992, 3.969, 8.402], [7.044, 0.392, 1.857], [5.374, 0.51, 7.576], [8.582, 4.389, 8.091], [6.879, 2.975, 1.331], [2.235, 8.69, 0.342], [1.393, 4.451, 3.375], [4.883, 2.299, 3.016], [6.565, 7.767, 7.504], [2.848, 8.679, 5.863], [0.196, 9.738, 9.597], [7.997, 7.234, 9.607], [1.462, 10.206, 7.183]], "P": [[9.346, 9.611, 4.87], [7.639, 3.318, 4.677], [2.258, 8.898, 7.254], [6.891, 4.475, 0.979], [0.853, 9.242, 0.636], [4.575, 1.482, 6.756], [4.311, 8.669, 2.83]]}}, "run_times": ["melt and quench on the learned potential PET-MAD-S 1.6 (with VASP's single points, to correct its pressure), 6 runs (97 to 103 atoms): 2,834 to 7,873 s each on 4 vCPUs (AMD EPYC, Intel Xeon).", "r²SCAN+rVV10 relaxation in VASP, 6 runs (97 to 103 atoms): 193 to 383 s each on 16 vCPUs (AMD EPYC, Intel Xeon).", "r²SCAN response to a field in VASP, 4 runs (97 to 103 atoms): 511 to 1,259 s each on 16 vCPUs (AMD EPYC, Intel Xeon).", "r²SCAN+rVV10 force constants in VASP, 4 runs (97 to 103 atoms): 395 to 609 s each on 16 vCPUs (AMD EPYC, Intel Xeon).", "r²SCAN+rVV10 elastic constants in VASP, 6 runs (97 to 103 atoms): 557 to 1,097 s each on 16 vCPUs (AMD EPYC, Intel Xeon).", "HSE06 levels in VASP, 4 runs (97 to 103 atoms): 78 to 108 s each on 16 vCPUs (AMD EPYC).", "r²SCAN optical spectrum in VASP, 4 runs (97 to 103 atoms): 278 to 554 s each on 16 vCPUs (AMD EPYC, Intel Xeon)."]}